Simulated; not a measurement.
{"formula": "C2H8CaN8O6", "space_group": "C2/c", "property": "orbital make-up of the electronic states", "method": {"name": "r²SCAN+rVV10, with Löwdin's projections of the states", "program": "our DFT code", "known_error": "In our tests on 61 crystals, our DFT code and VASP agreed within 0.05 eV on a centre and 1 point on a share nine times in ten, but another choice of orbitals often changes a share by 10 to 60% of itself, and typically moves a centre by 0.1 eV, or by 0.3 for an early metal's d and 0.7 for a metal's p."}, "notes": ["Our DFT code projects the states on free atoms' orbitals, made orthogonal by Löwdin's method, and our own script averages over energy, so counts and shares are approximate.", "A shell's centre is the mean energy of the middle 80% of its filled states, over all its element's atoms, and its marks are the means around their 10% and 90% points. Its count includes its share of the bonds, so a formally empty shell has one too.", "Energies are from the valence-band top, and states are counted down to −12 eV. A shell may have gaps between its marks, so its centre is a mean and needn't be a level. Weight in a distant band can pull a mark far out, and the centre too.", "The shares of the highest filled and the lowest empty state are means over any states that are degenerate with them. Those within 0.3 eV can differ, since a flatter band nearby can outweigh that state.", "The rest of the states lies in shells that aren't named, such as most elements' outer s, or in no orbital, as between the atoms. Most metals' empty p shells aren't projected on, so their neighbours' counts and shares take in part of that weight.", "The empty d shell of Ca is projected on for the shares, and not for the counts.", "The d shell of Ca is wide enough to take in part of the neighbours' states, so its weight in the filled states can be too high.", "The remaining notes are on the crystal's structure and ground state.", "The gap in r²SCAN+rVV10 is typically 20 to 30% too narrow, by our tests."], "caution": "Some of these results are doubtful; see the notes after them.", "values": {"filled_shells": {"C 2p": {"electrons_per_atom": 2.1, "centre_eV": -5.54, "lower_mark_eV": -10.2, "upper_mark_eV": -0.9}, "O 2p": {"electrons_per_atom": 4.9, "centre_eV": -3.63, "lower_mark_eV": -7.7, "upper_mark_eV": -0.9}, "N 2p": {"electrons_per_atom": 2.9, "centre_eV": -4.55, "lower_mark_eV": -9.5, "upper_mark_eV": -1.1}, "H 1s": {"electrons_per_atom": 0.4, "centre_eV": -7.06, "lower_mark_eV": -8.1, "upper_mark_eV": -4.3}}, "shares_within_0.3_eV_of_the_valence_band_top_percent": {"O 2p": 52, "N 2p": 32, "C 2p": 14, "Ca 3d": 1, "H 1s": 1, "the rest": 1}, "shares_within_0.3_eV_of_the_conduction_band_bottom_percent": {"N 2p": 59, "C 2p": 26, "O 2p": 10, "Ca 3d": 1, "H 1s": 1, "the rest": 3}, "shares_of_the_highest_filled_state_percent": {"O 2p": 49, "N 2p": 34, "C 2p": 15, "Ca 3d": 1, "the rest": 1}, "shares_of_the_lowest_empty_state_percent": {"N 2p": 60, "C 2p": 24, "O 2p": 11, "Ca 3d": 1, "H 1s": 1, "the rest": 3}}, "structure": {"cell": {"a": 11.479, "b": 5.586, "c": 15.054, "beta": 107.07}, "sites": [["Ca", "4e", 0, 0.0196, 0.25], ["C", "8f", 0.0341, 0.1049, 0.4969], ["O", "8f", 0.1031, 0.2273, 0.6576], ["O", "8f", 0.1457, 0.3192, 0.2546], ["O", "8f", 0.1635, 0.2062, 0.8481], ["N", "8f", 0.0515, 0.1987, 0.4202], ["N", "8f", 0.0921, 0.2461, 0.5697], ["N", "8f", 0.1186, 0.3937, 0.4471], ["N", "8f", 0.1437, 0.4264, 0.5366], ["H", "8f", 0.1294, 0.4671, 0.2189], ["H", "8f", 0.152, 0.3588, 0.8766], ["H", "8f", 0.2339, 0.1279, 0.8905], ["H", "8f", 0.2344, 0.3097, 0.2793]], "relaxed_in": "r²SCAN+rVV10", "starting_structure": "a calculated one from the Materials Cloud three-dimensional crystals database, as copied in the data set Massive Atomic Diversity"}, "ground_state": {"method": "r²SCAN+rVV10", "program": "our DFT code", "energy_above_hull_meV_per_atom": 331, "magnetic_order": "none"}, "notes_on_the_results": {"notes": ["What a shell has below the lowest energy that is counted, as in the 2s bands of N, O and F, is left out, so its count can be short. That limit may run through a band here, so the marks and centres of C 2p may depend on it."]}, "run_times": {"this_property": ["Our DFT code, r²SCAN+rVV10 single point with density of states, 2 runs (50 atoms, 5×5×5 k-mesh, 11×11×11 k-mesh for the density of states): 2.4 to 2.6 min each on 16 vCPUs (AMD EPYC).", "Of these, the runs added for the analysis of the shells (methods run: r²SCAN+rVV10) used 38 vCPU-minutes.", "Of these, the runs added for the analysis of the band edges (methods run: r²SCAN+rVV10) used 42 vCPU-minutes.", "A calculation may also rest on runs that weren't added for it."]}}